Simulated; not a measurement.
{"formula": "Bi3ScS6", "space_group": "R-3", "property": "effective masses", "method": {"name": "r²SCAN+rVV10 without spin–orbit coupling or phonons, as the bare bands' conductivity masses, averaged over each edge's carriers at 300 K", "program": "The DFT code and BoltzTraP2 26.3.1", "known_error": "Without spin–orbit coupling, masses in compounds of Tl, Pb, Bi, Po or At can be far off, and in our tests on two lead chalcogenides were about four times the measured ones or more."}, "notes": ["A carrier's mass is the harmonic mean over directions.", "The distance to the next band is the least at one k-point, among the states within 0.1 eV of the edge.", "Spin–orbit coupling on its heavy atoms can change the masses markedly.", "Coordinates of k are in the reciprocal axes of the conventional cell.", "The remaining notes are on the crystal's structure and ground state.", "Without spin–orbit coupling, the gap in r²SCAN+rVV10 of a compound of Pb, Bi or Po can be far wider than the real one, as it is in PbTe and Bi₂Te₃.", "With spin–orbit coupling a gap in r²SCAN+rVV10 is usually too narrow, so it needn't be nearer the real one than the gap without."], "values": {"electron_mass_mₑ": 0.57, "electron_masses_by_direction_mₑ": {"in the ab plane": 0.54, "along c": 0.64}, "electron_density_of_states_mass_mₑ": 0.85, "effective_density_of_conduction_states_at_300_K_per_cm3": 2e+19, "conduction_bottom_at": "near k = (0, 0, 0.58)", "distance_to_the_next_conduction_band_eV": 0.25, "hole_mass_mₑ": 1.4, "hole_masses_by_direction_mₑ": {"in the ab plane": 1.4, "along c": 1.3}, "hole_density_of_states_mass_mₑ": 5.1, "effective_density_of_valence_states_at_300_K_per_cm3": 2.9e+20, "valence_top_at": "near k = (0.03, 0.17, 0.56)", "distance_to_the_next_valence_band_eV": 0.0}, "structure": {"cell": {"a": 11.742, "c": 13.084}, "sites": [["Bi", "18f", 0.0562, 0.2656, 0.1986], ["Sc", "3a", 0, 0, 0], ["Sc", "3b", 0, 0, 0.5], ["S", "18f", 0.0297, 0.1985, 0.3957], ["S", "18f", 0.0323, 0.1896, 0.8828]], "relaxed_in": "r²SCAN+rVV10", "starting_structure": "a calculated one from the Alexandria database"}, "ground_state": {"method": "r²SCAN+rVV10", "program": "dft", "energy_above_hull_meV_per_atom": 62, "magnetic_order": "none"}, "notes_on_the_results": {"notes": ["The valence band comes within 0.02 eV of its top at a point near k = (0.27, 0.4, 0.47) too."]}, "run_times": {"this_property": ["r²SCAN+rVV10 single point with band energies, 6 runs (20 atoms, 3×3×3 k-mesh): from 8 s (bands at 23 k-points) to 35 s (bands at 320 k-points) on 16 vCPUs (AMD EPYC), summing to 2.4 min.", "r²SCAN+rVV10 single point with band energies (20 atoms, 3×3×3 k-mesh, bands at 1 k-point): 11 s on 4 vCPUs (AMD EPYC).", "BoltzTraP2, band interpolation and Boltzmann transport (20 atoms, 7 bands, 478 irreducible k-points): 18 s on 4 vCPUs (AMD EPYC).", "Together these used 40 vCPU-minutes."]}}